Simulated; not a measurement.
{"formula": "RbK2Gd(AsO4)2", "space_group": "P-3m1", "property": "electric field gradients and quadrupole couplings", "method": {"name": "r²SCAN", "program": "dft", "known_error": "In our tests on 74 crystals, none a known magnet or with a U, 83 quadrupole couplings lay typically 10% from the measured ones, but small ones can be far off, and in four salts with nearly degenerate d orbitals Fe's Mössbauer splittings were mostly 1.6 to 3 times too large."}, "notes": ["The gradients are for atoms at rest. Vzz is the tensor's principal value of largest size. A coupling is the size of eQVzz/h, for the isotope's tabulated quadrupole moment Q (Stone, IAEA, INDC(NDS)-0833, 2021). A site's number counts its element's sites in the structure's order.", "Spin–orbit coupling is left out, which can move the gradients at and beside Gd. In our tests it moved some heavy elements' by next to nothing, and Bi's in Bi₂Se₃ by over half.", "The gradient at Gd is less sure than the known error says: in our tests on three metals, Gd's was 0.4 to 1.6 times the measured one.", "The gradients are those of the magnetic state, whose order, uneven filling of the orbitals or slight distortion can give a site a gradient or an asymmetry that the structure's symmetry forbids. Where it makes a site's atoms differ, the largest is given. An NQR line leaves out the hyperfine field of that order, which would split it.", "The remaining notes are on the crystal's structure and ground state.", "The gap in r²SCAN is typically 20 to 30% too narrow, by our tests.", "r²SCAN can choose the wrong magnetic order, or give one to a crystal that really has none."], "caution": "The crystal's structure or ground state is in some doubt; see the notes after the results.", "values": {"sites": {"Rb": {"Vzz_1e21_V_per_m2": -1.05, "asymmetry": 0.0, "isotope": "87Rb", "quadrupole_coupling_size_MHz": 3.38, "highest_NQR_line_MHz": 1.69}, "K": {"Vzz_1e21_V_per_m2": -0.67, "asymmetry": 0.0, "isotope": "39K", "quadrupole_coupling_size_MHz": 0.981, "highest_NQR_line_MHz": 0.491}, "Gd": {"Vzz_1e21_V_per_m2": 1.84, "asymmetry": 0.0, "isotope": "155Gd", "quadrupole_coupling_size_MHz": 56.6, "highest_NQR_line_MHz": 28.3}, "As": {"Vzz_1e21_V_per_m2": -8.63, "asymmetry": 0.0, "Vzz_axis": "along c (towards a neighbouring O)", "isotope": "75As", "quadrupole_coupling_size_MHz": 64.9, "highest_NQR_line_MHz": 32.5}, "O1": {"Vzz_1e21_V_per_m2": 13.7, "asymmetry": 0.0, "isotope": "17O", "quadrupole_coupling_size_MHz": 8.51, "highest_NQR_line_MHz": 2.55}, "O2": {"Vzz_1e21_V_per_m2": 11.7, "asymmetry": 0.05, "isotope": "17O", "quadrupole_coupling_size_MHz": 7.24, "highest_NQR_line_MHz": 2.17}}}, "structure": {"cell": {"a": 5.909, "c": 7.663}, "sites": [["Rb", "1a", 0, 0, 0], ["K", "2d", "1/3", "2/3", 0.3064], ["Gd", "1b", 0, 0, 0.5], ["As", "2d", "1/3", "2/3", 0.7601], ["O", "2d", "1/3", "2/3", 0.9749], ["O", "6i", 0.1795, 0.8205, 0.6743]], "relaxed_in": "r²SCAN", "starting_structure": "a calculated one from the Open Quantum Materials Database"}, "ground_state": {"method": "r²SCAN", "program": "dft", "energy_above_hull_meV_per_atom": 6, "magnetic_order": "ferromagnetic", "kind_of_order_is_decided_in_this_method": false}, "notes_on_the_results": {"notes": ["By Löwdin's projections, As's p orbital along the axis of Vzz holds 0.68 electrons, and the two across it 0.69 each on average. These counts move charge from anions to cations, so they compare only between sites with like neighbours, and to about 0.03 electron. In our tests an imbalance of under 0.2 electron followed the gradient poorly.", "The remaining notes are on the crystal's structure and ground state.", "The magnetic order is undecided, since the lowest states are too close to rank with confidence.", "The gap depends on the order: in r²SCAN and on the same k-points, another state, with opposed spins and no net moment, has a gap that is 0.08 eV wider."]}, "run_times": {"this_property": ["r²SCAN single point with electric field gradients (14 atoms, 288 k-points, spin-polarised): 33 s on 16 vCPUs (Intel Xeon).", "r²SCAN single point (14 atoms, 288 k-points, spin-polarised): 21 s on 16 vCPUs (AMD EPYC).", "Together these used 14 vCPU-minutes."]}}